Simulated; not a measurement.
{"formula": "Ca4MnNb3N8", "space_group": "R-3m", "property": "magnetic ground state among collinear orders", "method": {"name": "r²SCAN", "program": "dft", "known_error": "On metals of V to Ni other than oxides and halides in our tests, it told rightly whether a magnet has a net moment or is an antiferromagnet in 82 of 96, made strong magnets' net moments 14% too large on average, and gave moments to 13 of 22 that have no magnetic order. Its competing phases and elements may have used any of our builds. Put on one zero, their energies agreed within 0.13 meV per atom in nine of ten, but about one magnetic run in fifty ended in another state."}, "notes": ["The moments are spins alone, and a site's is that within a sphere whose radius is about 0.4 of its atom's shortest bond.", "The polarisation is averaged over about 0.1 eV.", "Moments that are too large can reverse the polarisation's sign, as they do in iron.", "In our tests r²SCAN made most magnetic metals' net moments too large, a few by over half. A weak moment can be several times too large, and even a large one may not be real."], "caution": "Some of these results are doubtful; see the notes after them.", "structure": {"cell": {"a": 6.386, "c": 16.469}, "sites": [["Ca", "3a", 0, 0, 0], ["Ca", "9e", 0.5, 0, 0], ["Mn", "3b", 0, 0, 0.5], ["Nb", "9d", 0.5, 0, 0.5], ["N", "6c", 0, 0, 0.2382], ["N", "18h", 0.161, 0.839, 0.0967]], "relaxed_in": "r²SCAN", "starting_structure": "a calculated one from the Alexandria database"}, "values": {"magnetic_order": "ferromagnetic", "kind_of_order_is_decided_in_this_method": true, "net_moment_μB_per_formula_unit": 4.47, "magnetisation_T": 0.27, "site_moments_μB": {"Mn": 3.78, "Nb": 0.06}, "spin_polarisation_at_fermi_level_percent": 43, "list_of_orders": [{"order": "parallel spins", "energy_meV_per_magnetic_atom": 0}, {"order": "spins opposed in none of the Mn–Mn pairs at 6.39 Å and all at 6.61 Å", "energy_meV_per_magnetic_atom": 6.9}, {"order": "spins opposed in 2/3 of the Mn–Mn pairs at 6.39 Å and 2/3 at 6.61 Å", "energy_meV_per_magnetic_atom": 14.0}, {"order": "spins opposed in 2/3 of the Mn–Mn pairs at 6.39 Å and 1/3 at 6.61 Å", "energy_meV_per_magnetic_atom": 25}]}, "ground_state": {"method": "r²SCAN", "program": "dft", "energy_above_hull_meV_per_atom": 49}, "notes_on_the_results": {"notes": ["By their coarse meshes of k-points, the list's energies can be several meV off.", "This is the lowest state found from 11 collinear starts. The list's distances and energies, per Mn, are from rougher runs with fewer k-points, on one structure close to the final one. With the two compared states relaxed and with the full k-points, the best other state lies 7.0 meV per Mn higher.", "Without a U, r²SCAN may turn an insulating nitride with moments into a metal: in our tests HSE06 opened a gap of over 0.3 eV in 12 of 40 such metals."]}}